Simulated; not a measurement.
{"title": "Selective deposition: the packing of a layer of Hhfac [hexafluoroacetylacetone (enol)] on bare W(110)", "series": [{"series": "Selective deposition: a layer of Hhfac [hexafluoroacetylacetone (enol)] on each surface", "what_changes": "the surface"}, {"series": "Selective deposition: a layer of each inhibitor on bare W(110)", "what_changes": "the inhibitor"}], "layer": "a layer of C₅HO₂F₆ from Hhfac, held by C–W, O–W and F–W bonds", "equation": "Hhfac → C₅HO₂F₆* + ½ H₂", "notation": "A star marks what is bound to the surface.", "method": {"slab": "The slab was cut from the bulk crystal, with 4 atomic layers. The lowest 2 are held at the bulk's places. Its pattern was then repeated in a wider cell. For this record DFT relaxed all but the 42 held atoms of the slab's 84 (W₈₄), in a periodic cell of 12.94 by 12.94 Å at 118° (1.48 nm²) that is 25 Å high.", "dft": "Plane-wave PAW DFT, with a cutoff of 570 eV (around which the plane waves fade out), a 2×2 mesh of k-points shifted from Γ by 0.5 and 0.5 of a step, Gaussian smearing of 0.2 eV and a dipole correction. Each gas is one molecule in a box, at the same cutoff. Structures were converged on r²SCAN+rVV10's own forces, nearly always to 0.04 eV/Å, and to 0.1 unless a doubt says otherwise, by our optimiser, in which a learned potential only chooses the next point. Each energy is then a single point with a search for lower electronic states, magnetic ones included. The values in optB88-vdW, rev-vdW-DF2 and RPBE are such single points on r²SCAN+rVV10's structures, and not those methods' own minima or saddles. RPBE has no dispersion term, so can put a state that dispersion binds, as it does a large adsorbed molecule, far too high.", "form": "Its form is the product of a first reaction on the clean face: scission of its O–H bond. Our rule on r²SCAN+rVV10's rates picked it as the likeliest to last, of the forms that were calculated. The hydrogen that it leaves on the face is taken to go as H₂, with no barrier calculated. The fragment may well go on to lose more, which this layer leaves out.", "search": "Molecules were added one at a time, from 405 starts in all, which the potential PET-MAD (PET-MAD-S 1.6, learned from r²SCAN without spin), with D3(BJ) added, relaxed and ranked. The molecules could change their sites, and evenly spaced starts were tried too. The best were also annealed from 450 K with a second learned potential. At each listed coverage DFT took a few steps from the best few of each search, and relaxed the lowest. A lower packing may exist."}, "known_errors": ["This method's transition states missed our check against measurements: r²SCAN+rVV10 put 18 of 19, mostly of small molecules on silicon and metals, lower against the gas than experiments do, and was off by 0.38 eV on average (76% of their mean size, or 3.7 decades in a rate at 250 °C), and rev-vdW-DF2 by 0.30 eV (59%). A second check judged r²SCAN+rVV10's mean errors by pass marks that we fixed beforehand. Its measurements are mostly of small molecules, and its desorptions mostly of weakly bound ones, near 200 K. The 55 free-energy barriers to desorption from metals were 22% off, mostly too high, which passes, but is no better than guessing one value for all (rev-vdW-DF2 was 30% off, mostly too low, and misses). Without Au and Ag r²SCAN+rVV10's error is 32%, which would miss. The 31 on bare oxides and graphite were 18% off, which passes (rev-vdW-DF2 was 29% off, and misses). The 20 prefactors of desorption were 1.5 decades off, mostly too high, which only just passes, but is no better than guessing one value for all. The 16 free-energy barriers to a first reaction on metals were 26% off, mostly too low, which misses (rev-vdW-DF2 was 26% off, mostly too low, and misses). The 14 free-energy barriers to a layer's decomposition on metals were 51% off, mostly too high, which misses, and is no better than guessing one value for all (rev-vdW-DF2 was 50% off, and misses). The worst was four times too high, in a perfect layer that left its fragments no free site, and 3 more layers gave no value. The 10 chances that a precursor reacts at a collision were 4.2 decades off, too high in 8, which misses, and is no better than guessing one value for all (rev-vdW-DF2 was 4.0 decades off, too high in 8, and misses). About half of those references are our estimates from the dose that saturates a face, whereas the calculation is for its best site. The 12 chances that H₂ or CH₄ reacts at a collision with a metal were 1.6 decades off, too high in 12, which passes (rev-vdW-DF2 was 1.0 decades off, too high in 10, and passes). The 43 full layers' densities were 27% off, which misses. On metals the outcome was right for 42 of 43 molecules that react on heating, and 18 of 27 that leave whole, which misses. Another 5 of its slowest cases hadn't ended. No rate was checked for a precursor of Mo, Ru or Hf, on a native oxide, or for any precursor on a layer.", "Of 30 random early layers that were searched again, twice as hard and from another seed, 28 (nine on conductors) were compared in r²SCAN+rVV10, as the other two had since been given another form. The full layer's count changed in 10 (36%), by one molecule in seven and by two in three, so its density is rough. At the same coverage the mean energy of adding moved by 0.05 eV on average (4% of its mean size), either way. The first molecule's moved by over 0.1 eV in five, and by 0.69 eV (32%) at most.", "Every molecule takes one form, that of the first on the clean face, and counts only if it lies about as close to the face as that. Later reactions, such as further bonds to the face or cross-links, are left out, as are the barriers to adding each molecule. The cell holds a whole number of molecules, so the density comes in steps of 0.67 per nm². A real layer has disorder and gaps that so small a cell can't show.", "Energies are electronic ones, extrapolated to no smearing, with no zero-point, thermal or entropy terms and no spin–orbit coupling. They hold for this slab and coverage, and the slab's size wasn't varied for this case.", "These are calculated steps on ideal slabs, and no forecast of whether or where a film grows, even where the methods agree. A rule that we built on such steps called 22 of 50 published cases of selective deposition rightly (44%), where always saying “no selectivity” gets 25."], "coverages": {"about": "An energy of adding is the equation's, for each molecule that was added since the row before, and is negative where that is favourable. Heights are those of each molecule's top atom above the clean face's four highest heavy atoms. The hidden share and the widest opening (a circle's diameter) are of the molecules' van der Waals spheres, seen from straight above. The spacing is the mean distance to the nearest molecule's foot. Charges are Bader's, for each molecule's largest fragment. All but the energies are r²SCAN+rVV10's.", "in_order": [{"molecules": 0, "per_nm2": 0.0, "dipole_e_Å": 0.07, "work_function_eV": 4.96}, {"molecules": 1, "per_nm2": 0.7, "energy_of_adding_eV": {"r²SCAN+rVV10": -4.16, "rev-vdW-DF2": -3.62, "optB88-vdW": -3.68, "RPBE": -1.55}, "bonds_to_the_face": {"O–W": {"for_each_molecule": 4.0, "mean_Å": 2.14}, "C–W": {"for_each_molecule": 4.0, "mean_Å": 2.33}, "F–W": {"for_each_molecule": 1.0, "mean_Å": 2.46}}, "heights_Å": [4.3], "spacing_Å": 12.9, "hidden_share": 0.29, "widest_opening_Å": 7.5, "charge_e": -2.22, "dipole_e_Å": -0.02, "work_function_eV": 5.07}, {"molecules": 2, "per_nm2": 1.3, "bonds_to_the_face": {"O–W": {"for_each_molecule": 4.0, "mean_Å": 2.14}, "C–W": {"for_each_molecule": 4.0, "mean_Å": 2.33}, "F–W": {"for_each_molecule": 1.0, "mean_Å": 2.44}}, "heights_Å": [4.3, 4.3], "spacing_Å": 5.5, "hidden_share": 0.57, "widest_opening_Å": 5.0, "charge_e": -2.2, "dipole_e_Å": -0.1, "work_function_eV": 5.17}, {"molecules": 3, "per_nm2": 2.0, "is": "the full layer", "bonds_to_the_face": {"O–W": {"for_each_molecule": 4.0, "mean_Å": 2.13}, "C–W": {"for_each_molecule": 4.0, "mean_Å": 2.33}, "F–W": {"for_each_molecule": 1.0, "mean_Å": 2.45}}, "heights_Å": [4.3, 4.3, 4.4], "spacing_Å": 5.8, "hidden_share": 0.83, "widest_opening_Å": 2.6, "charge_e": -2.18, "dipole_e_Å": -0.16, "work_function_eV": 5.25}, {"molecules": 4, "per_nm2": 2.7, "is": "one more than the full layer", "bonds_to_the_face": {"O–W": {"for_each_molecule": 4.0, "mean_Å": 2.15}, "C–W": {"for_each_molecule": 3.0, "mean_Å": 2.32}, "F–W": {"for_each_molecule": 0.8, "mean_Å": 2.44}}, "heights_Å": [4.2, 4.3, 4.3, 5.1], "spacing_Å": 5.0, "hidden_share": 0.98, "widest_opening_Å": 1.1, "charge_e": -1.9, "dipole_e_Å": 0.0, "work_function_eV": 5.05}]}, "full_layer": {"criterion": "By our own criterion the layer is full once further molecules would each gain over 2.0 eV less than the first, on average. That is, roughly and within bounds of our own, how much more weakly a molecule could bind and still be taken up and stay at 200 °C.", "molecules": 3, "per_nm2": 2.0, "count_by_each_method_among_the_listed_coverages": {"r²SCAN+rVV10": 3, "rev-vdW-DF2": 3, "optB88-vdW": 4, "RPBE": 3}}, "values": [{"quantity": "the energy of adding the first molecule", "eV": {"r²SCAN+rVV10": -4.16, "rev-vdW-DF2": -3.62, "optB88-vdW": -3.68, "RPBE": -1.55}, "agreement": "The slab's 3 methods with dispersion agree on the sign, and span 0.54 eV, or 13% of r²SCAN+rVV10's value. RPBE, without dispersion, has the same sign as r²SCAN+rVV10."}, {"quantity": "the mean energy of adding a molecule, up to the full layer", "eV": {"r²SCAN+rVV10": -4.3, "rev-vdW-DF2": -3.72, "optB88-vdW": -3.83, "RPBE": -1.43}, "agreement": "The slab's 3 methods with dispersion agree on the sign, and span 0.58 eV, or 13% of r²SCAN+rVV10's value. RPBE, without dispersion, has the same sign as r²SCAN+rVV10."}], "notes": ["On a 3×3 mesh of k-points, r²SCAN+rVV10 moves the first molecule's energy by -0.06 eV (1%).", "On a 3×3 mesh of k-points, r²SCAN+rVV10 moves the full layer's mean energy by -0.01 eV (0%)."], "structure": {"about": "The full layer as r²SCAN+rVV10 relaxed it, in Å, without the hydrogens on carbon. The vacuum lies along +z.", "cell_in_the_plane": [[12.94, 0.0], [-5.99, 11.47]], "molecules": ["O 9.27 11.25 14.29; C 7.90 11.22 14.65; C 7.30 9.88 14.67; C 7.94 8.57 14.62; O 9.32 8.48 14.31; C 7.52 7.55 15.64; F 8.39 7.41 16.64; F 7.45 6.26 15.06; F 6.31 7.77 16.14; C 7.66 12.02 15.91; F 8.07 13.30 15.78; F 6.35 12.04 16.22; F 8.32 11.51 16.96", "O 4.25 9.04 14.20; C 2.91 9.02 14.71; C 2.31 7.67 14.72; C 2.96 6.36 14.66; O 4.30 6.29 14.24; C 2.71 5.32 15.72; F 1.63 5.56 16.46; F 3.75 5.15 16.52; F 2.50 4.06 15.13; C 2.87 9.74 16.03; F 3.44 9.00 17.00; F 3.54 10.90 15.99; F 1.61 9.99 16.40", "O 11.25 2.60 14.27; C 10.53 3.76 14.65; C 9.07 3.71 14.73; C 8.16 2.56 14.68; O 8.77 1.36 14.23; C 7.36 2.32 15.93; F 6.69 3.44 16.27; F 8.13 1.98 16.97; F 6.46 1.34 15.77; C 11.27 4.57 15.65; F 10.57 5.60 16.12; F 11.75 3.87 16.67; F 12.42 5.14 15.06"], "atoms_of_the_face_that_they_are_bonded_to": "W 2.26 3.77 12.71; W 2.01 6.53 12.70; W 4.84 4.88 12.65; W 4.75 7.62 12.70; W 1.90 9.27 12.77; W 7.74 0.50 12.65; W 7.50 3.32 12.73; W 7.33 5.99 12.59; W 4.50 10.37 12.59; W 10.30 1.51 12.74; W 10.00 4.48 12.67; W -3.12 7.10 12.67; W 7.11 8.70 12.61; W -0.03 -0.05 12.68; W -0.20 2.75 12.68; W -0.39 5.51 12.68; W -3.13 9.84 12.75; W 2.57 1.08 12.68"}, "run_times": ["search for a layer's packing with the learned potential PET-MAD and D3(BJ), 5 runs (98 to 154 atoms): 250 to 896 s each on 32 vCPUs (AMD EPYC, Intel Xeon).", "r²SCAN+rVV10 relaxation, with the learned potential PET-MAD choosing the steps, 3 runs (84 to 112 atoms): 92 to 359 s each on 16 vCPUs (AMD EPYC).", "r²SCAN+rVV10 single point, with a search for lower electronic states, 10 runs (84 to 154 atoms): 950 to 2,154 s each on 16 vCPUs (AMD EPYC).", "anneals by molecular dynamics, and relaxations with a learned potential, and not DFT, 5 runs (98 to 154 atoms): 39 to 159 s each on one shared H100.", "r²SCAN+rVV10 start of a relaxation, with the learned potential PET-MAD choosing the steps, 25 runs (98 to 154 atoms): 141 to 876 s each on 16 vCPUs (AMD EPYC, Intel Xeon).", "r²SCAN+rVV10 relaxation of a molecule in the DFT code, with the learned potential PET-MAD choosing the steps, 2 runs (2 to 15 atoms): 24 to 44 s each on 8 vCPUs (AMD EPYC, Intel Xeon).", "r²SCAN+rVV10 single point of a molecule in the DFT code, with a search for lower electronic states, 2 runs (2 to 15 atoms): 29 to 59 s each on 8 vCPUs (AMD EPYC).", "search for a layer's weakest molecule with the learned potential PET-MAD and D3(BJ) (126 atoms): 25 s on 16 vCPUs (Intel Xeon).", "rev-vdW-DF2 single point, with a search for lower electronic states, 6 runs (84 to 140 atoms): 575 to 781 s each on 16 vCPUs (AMD EPYC, Intel Xeon).", "optB88-vdW single point, with a search for lower electronic states, 6 runs (84 to 140 atoms): 542 to 994 s each on 16 vCPUs (AMD EPYC, Intel Xeon).", "RPBE single point, with a search for lower electronic states, 6 runs (84 to 140 atoms): 577 to 742 s each on 16 vCPUs (AMD EPYC, Intel Xeon).", "rev-vdW-DF2 single point of a molecule in the DFT code, with a search for lower electronic states, 2 runs (2 to 15 atoms): 18 to 40 s each on 8 vCPUs (AMD EPYC).", "optB88-vdW single point of a molecule in the DFT code, with a search for lower electronic states, 2 runs (2 to 15 atoms): 18 to 43 s each on 8 vCPUs (AMD EPYC, Intel Xeon).", "RPBE single point of a molecule in the DFT code, with a search for lower electronic states, 2 runs (2 to 15 atoms): 11 to 29 s each on 8 vCPUs (AMD EPYC).", "r²SCAN+rVV10 single point, with a search for lower electronic states (126 atoms): 1,114 s on 32 vCPUs (AMD EPYC)."]}